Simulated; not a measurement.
{"series": "Core levels after a step on α-cristobalite SiO₂(101) with 4.9 single silanols per nm²: first a precursor of Si binds at O–H and loses Cl as HCl; and in this step an H atom takes the grafted group's Cl, as HCl", "what_changes": "the rest of the precursor", "about": "These values are gathered from the members' own records, and the series may have further members that aren't given here. A pair of members is compared in the methods that have both. The methods disagree on it if two put it in opposite orders, each by more than any stated margin, and it's otherwise too close to tell if one is within that margin. Signs are counted likewise. A percentage is null where the mean size is within the margin. Agreement between methods doesn't show that they're right.", "quantities": [{"quantity": "Si 2p3/2 binding energy from the clean face's vacuum level, in eV", "methods_and_checks": ["Plane-wave PAW DFT in VASP 6.6.1, as the difference of total energies with and without a core hole, corrected on a surface for the hole's periodic images. Each functional takes the same structure, which r²SCAN+rVV10 in our DFT code relaxed, mostly from a learned potential's proposal. Each element's binding energies are tied to one measured line, so the functionals' agreement on their size shows little, and it's their changes between members that test them. The runs have a frozen core, and on our test molecules r²SCAN's 2p shifts of Al, Si, P and S were on average 6 to 7% larger than all-electron PySCF's, by up to 0.6 eV, and some metals' were off by as large a share or more. A small shift whose initial- and final-state parts nearly cancel can be off by a larger one. A member with unlike atoms of an element gives the sort that its note names. Unless the quantity names an element, that atom can be of another element from one member to the next, as the one that binds comes first. Outside metals each face has its own zero, its vacuum level, so a change of binding energy between faces includes that of their potentials, and spectra wouldn't show it as it stands. Members can differ in their site and coverage, and their own records have the known errors."], "members": [{"member": "Si(nPr)Cl₃", "note": "2p3/2 of Si in C3H7ClSi, bonded to C and Cl, and to O of the surface; its sort is unchecked against measurements", "r²SCAN": 107.7, "HSE06": 107.79, "PBEsol": 107.58}, {"member": "Si₂Cl₆", "note": "2p3/2 of Si in Cl4Si2, bonded to Cl and Si, and to O of the surface; its sort is unchecked against measurements", "r²SCAN": 107.75, "HSE06": 107.87, "PBEsol": 107.63}], "agreement": {"margin": 0.1, "all methods": {"on_each_member's_sign": {"agree": 2, "disagree": 0}, "on_each_pair's_order": {"agree": 0, "disagree": 0, "too_close_to_tell": 1}}, "HSE06 against r²SCAN": {"on_each_member's_sign": {"agree": 2, "disagree": 0}, "on_each_pair's_order": {"agree": 0, "disagree": 0, "too_close_to_tell": 1}, "mean_difference": 0.105, "mean_absolute_difference_as_percent_of_the_mean_size": 0.1, "mean_absolute_difference_in_changes_between_members_as_percent_of_their_mean_size": null}, "PBEsol against r²SCAN": {"on_each_member's_sign": {"agree": 2, "disagree": 0}, "on_each_pair's_order": {"agree": 0, "disagree": 0, "too_close_to_tell": 1}, "mean_difference": -0.12, "mean_absolute_difference_as_percent_of_the_mean_size": 0.1, "mean_absolute_difference_in_changes_between_members_as_percent_of_their_mean_size": null}}}, {"quantity": "Cl 2p3/2 binding energy from the clean face's vacuum level, in eV", "methods_and_checks": ["Plane-wave PAW DFT in VASP 6.6.1, as the difference of total energies with and without a core hole, corrected on a surface for the hole's periodic images. Each functional takes the same structure, which r²SCAN+rVV10 in our DFT code relaxed, mostly from a learned potential's proposal. Each element's binding energies are tied to one measured line, so the functionals' agreement on their size shows little, and it's their changes between members that test them. The runs have a frozen core, and on our test molecules r²SCAN's 2p shifts of Al, Si, P and S were on average 6 to 7% larger than all-electron PySCF's, by up to 0.6 eV, and some metals' were off by as large a share or more. A small shift whose initial- and final-state parts nearly cancel can be off by a larger one. A member with unlike atoms of an element gives the sort that its note names. Unless the quantity names an element, that atom can be of another element from one member to the next, as the one that binds comes first. Outside metals each face has its own zero, its vacuum level, so a change of binding energy between faces includes that of their potentials, and spectra wouldn't show it as it stands. Members can differ in their site and coverage, and their own records have the known errors."], "members": [{"member": "Si(nPr)Cl₃", "note": "2p3/2 of Cl in C3H7ClSi, bonded to Si; its sort is unchecked against measurements", "r²SCAN": 205.44, "HSE06": 205.43, "PBEsol": 205.43}, {"member": "Si₂Cl₆", "note": "2p3/2 of Cl in Cl4Si2, bonded to Si; its sort is unchecked against measurements", "r²SCAN": 205.79, "HSE06": 205.8, "PBEsol": 205.72}], "agreement": {"margin": 0.1, "all methods": {"on_each_member's_sign": {"agree": 2, "disagree": 0}, "on_each_pair's_order": {"agree": 1, "disagree": 0}}, "HSE06 against r²SCAN": {"on_each_member's_sign": {"agree": 2, "disagree": 0}, "on_each_pair's_order": {"agree": 1, "disagree": 0}, "mean_difference": 0.0, "mean_absolute_difference_as_percent_of_the_mean_size": 0.0, "mean_absolute_difference_in_changes_between_members_as_percent_of_their_mean_size": 5.7}, "PBEsol against r²SCAN": {"on_each_member's_sign": {"agree": 2, "disagree": 0}, "on_each_pair's_order": {"agree": 1, "disagree": 0}, "mean_difference": -0.04, "mean_absolute_difference_as_percent_of_the_mean_size": 0.0, "mean_absolute_difference_in_changes_between_members_as_percent_of_their_mean_size": 17.1}}}, {"quantity": "shift from the substrate's own line, of a surface atom that the species has changed, in eV", "methods_and_checks": ["Plane-wave PAW DFT in VASP 6.6.1, as the difference of total energies with and without a core hole, corrected on a surface for the hole's periodic images. Each functional takes the same structure, which r²SCAN+rVV10 in our DFT code relaxed, mostly from a learned potential's proposal. Each element's binding energies are tied to one measured line, so the functionals' agreement on their size shows little, and it's their changes between members that test them. The runs have a frozen core, and on our test molecules r²SCAN's 2p shifts of Al, Si, P and S were on average 6 to 7% larger than all-electron PySCF's, by up to 0.6 eV, and some metals' were off by as large a share or more. A small shift whose initial- and final-state parts nearly cancel can be off by a larger one. A member with unlike atoms of an element gives the sort that its note names. Unless the quantity names an element, that atom can be of another element from one member to the next, as the one that binds comes first. Outside metals each face has its own zero, its vacuum level, so a change of binding energy between faces includes that of their potentials, and spectra wouldn't show it as it stands. Members can differ in their site and coverage, and their own records have the known errors."], "members": [{"member": "Si(nPr)Cl₃", "note": "1s of surface O bonded to Si, and to Si of the species; its sort is unchecked against measurements", "r²SCAN": -0.14, "HSE06": -0.16, "PBEsol": -0.12}, {"member": "Si₂Cl₆", "note": "1s of surface O bonded to Si, and to Si of the species; its sort is unchecked against measurements", "r²SCAN": -0.03, "HSE06": -0.04, "PBEsol": -0.02}], "agreement": {"margin": 0.1, "all methods": {"on_each_member's_sign": {"agree": 1, "disagree": 0, "too_close_to_tell": 1}, "on_each_pair's_order": {"agree": 0, "disagree": 0, "too_close_to_tell": 1}}, "HSE06 against r²SCAN": {"on_each_member's_sign": {"agree": 1, "disagree": 0, "too_close_to_tell": 1}, "on_each_pair's_order": {"agree": 1, "disagree": 0}, "mean_difference": -0.015, "mean_absolute_difference_as_percent_of_the_mean_size": null, "mean_absolute_difference_in_changes_between_members_as_percent_of_their_mean_size": 9.1}, "PBEsol against r²SCAN": {"on_each_member's_sign": {"agree": 1, "disagree": 0, "too_close_to_tell": 1}, "on_each_pair's_order": {"agree": 0, "disagree": 0, "too_close_to_tell": 1}, "mean_difference": 0.015, "mean_absolute_difference_as_percent_of_the_mean_size": null, "mean_absolute_difference_in_changes_between_members_as_percent_of_their_mean_size": 9.1}}}]}